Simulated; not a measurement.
{"material": "amorphous Zr₆₃Ti₃₂Ni₅", "family": "amorphous metals", "design": {"base": "Zr", "second": "Ti", "second_percent": 32, "third": "Ni", "third_percent": 5, "fourth": null, "fourth_percent": 0}, "nominal_atomic_percent": {"Ni": 5.0, "Ti": 32.0, "Zr": 63.0}, "method": "One cell of this glass, which learned potentials quenched from the melt and DFT then relaxed. One cell's values scatter about the glass's. So fast a quench leaves more disorder than a real glass has, and the composition may really crystallise or unmix. VASP then calculated the cells in r²SCAN at one k-point, without spin. A cell counts as relaxed if no force is over 0.15 eV/Å. For the moduli, our DFT code relaxed the atoms of this cell further, to a tolerance of 0.01 eV/Å, in r²SCAN at one k-point, at VASP's volume and with spin treated as in VASP. Atoms moved by up to 0.16 Å, so the moduli are of a slightly different structure from the other values'. Our DFT code then relaxed the atoms again under each of six strains, at ±1%. A cell gives no moduli if an atom then moves by over 0.15 Å. One k-point is coarse for a metal, so a finer mesh could move the moduli either way. The moduli are Voigt's averages, an upper bound. Neighbours are counted within the mean of their solid-angle shells, and their means are over the atoms. The mean bond length averages each kind of bond's median. The formation energy is from the elements' crystals and molecules, whose runs had their own cutoff and k-meshes, with no correction.", "check_against_measurements": {"summary": "Against measurements on amorphous metals, this method's mean error, and its root-mean-square error in a change, were: density 3% high and 9% (31 cases); Young's modulus 9% low and 17% (58 cases, and 2 with no value). Over amorphous materials of all sorts, they were 1% high and 2% for 50 bond lengths, and 1% high and 13% for 53 coordination numbers. No formation energy or thermal conductivity was compared. Magnetisations were compared almost only for alloys rich in Fe, Co and Ni. The spins start parallel, so a dilute alloy can keep a moment here and really be no ferromagnet, as Co₄₅Y₅₅ did, with 0.12 T. Moduli for which DFT relaxed the atoms under strain, as here, weren't compared with measurements. In those that were, a learned potential proposed how the atoms shift, which relaxes them less fully, and so gives stiffer values. So this record's method is probably further below measured moduli, on average, than that comparison shows.", "properties": {"density": {"bar": "missed, with an error in a change of 9%, against a bar of 5.5% and 80% for predicting no change", "least_change_taken_as_resolved": "10%"}, "Young's modulus": {"bar": "unchecked", "least_change_taken_as_resolved": "22%"}}}, "atoms_in_the_cell": {"Ni": 5, "Ti": 32, "Zr": 63}, "density_g_per_cm3": 6.062, "youngs_modulus_gpa": 64.993, "mean_coordination": 12.2, "mean_bond_length_angstrom": 3.084, "formation_energy_ev_per_atom": 0.09, "bulk_modulus_gpa": 96.322, "shear_modulus_gpa": 23.42, "failures": [], "structure_from_the_learned_potential": {"cubic_cell_side_angstrom": 12.753, "positions_angstrom": {"Ni": [[7.316, 7.942, 7.883], [1.031, 2.208, 0.364], [9.319, 0.072, 8.121], [6.489, 8.429, 3.27], [1.284, 10.896, 4.192]], "Ti": [[0.44, 5.115, 5.014], [3.977, 4.937, 10.802], [12.108, 10.641, 11.968], [1.626, 1.558, 8.436], [12.532, 2.263, 5.084], [8.796, 4.134, 6.445], [10.877, 9.612, 4.292], [8.92, 11.861, 3.993], [4.155, 0.24, 8.525], [8.167, 7.468, 10.175], [6.988, 1.806, 4.655], [1.368, 0.095, 6.05], [3.604, 8.746, 3.221], [1.372, 4.786, 12.068], [7.87, 6.509, 6.011], [1.905, 11.521, 8.237], [5.675, 10.457, 4.171], [9.735, 6.211, 8.106], [10.58, 9.099, 1.549], [9.638, 12.515, 10.503], [7.438, 7.84, 0.399], [11.803, 0.894, 7.603], [10.4, 8.698, 7.07], [3.25, 11.397, 2.787], [11.817, 11.44, 9.195], [10.215, 11.405, 6.365], [7.991, 10.139, 2.129], [4.695, 2.737, 3.374], [2.681, 8.524, 7.568], [10.033, 7.007, 12.564], [11.746, 1.799, 2.336], [0.862, 9.651, 9.712]], "Zr": [[2.02, 1.226, 3.529], [11.81, 3.929, 7.356], [8.079, 9.348, 5.448], [6.521, 5.407, 11.741], [10.532, 4.174, 3.713], [0.69, 12.223, 1.34], [8.645, 10.15, 8.709], [8.86, 1.781, 2.343], [12.285, 2.696, 10.277], [5.329, 10.017, 1.137], [5.166, 7.692, 5.588], [6.301, 2.671, 0.959], [3.485, 1.031, 0.994], [9.253, 4.844, 10.682], [2.406, 9.986, 12.752], [9.46, 2.52, 8.858], [2.82, 2.339, 11.064], [2.064, 7.209, 10.303], [9.184, 9.965, 11.944], [6.054, 0.022, 2.67], [5.589, 10.137, 7.718], [11.648, 0.848, 12.23], [6.402, 9.639, 10.91], [8.637, 4.861, 1.124], [0.13, 10.091, 6.621], [3.642, 9.962, 9.933], [7.393, 12.539, 12.714], [3.303, 10.576, 5.738], [3.726, 4.13, 0.888], [8.955, 2.274, 12.057], [3.086, 5.818, 6.947], [4.435, 7.509, 12.192], [10.867, 6.724, 5.296], [6.965, 5.004, 8.565], [0.035, 7.793, 12.483], [4.542, 12.316, 11.522], [6.096, 2.397, 10.715], [6.875, 12.435, 9.599], [0.599, 9.372, 2.343], [5.529, 6.359, 2.134], [8.809, 7.262, 3.041], [5.529, 4.35, 5.848], [11.988, 5.735, 10.271], [4.32, 3.208, 8.452], [10.257, 11.935, 1.367], [11.865, 12.354, 4.147], [1.627, 4.471, 9.069], [7.428, 4.432, 3.703], [1.041, 3.857, 2.357], [3.277, 5.397, 3.986], [11.385, 4.116, 0.311], [11.915, 6.53, 2.377], [1.414, 12.437, 10.896], [7.21, 12.138, 6.287], [2.244, 6.751, 1.506], [4.477, 0.713, 5.575], [9.705, 1.569, 5.581], [5.014, 7.222, 9.02], [11.034, 8.559, 9.929], [1.298, 7.846, 4.841], [2.408, 3.067, 5.95], [0.11, 7.005, 7.616], [6.886, 2.009, 7.464]]}}, "structure_relaxed_by_dft": {"cubic_cell_side_angstrom": 12.753, "positions_angstrom": {"Ni": [[7.255, 8.132, 7.697], [0.949, 2.235, 0.23], [9.229, 0.069, 8.069], [6.622, 8.421, 3.36], [1.289, 10.97, 4.105]], "Ti": [[0.415, 5.188, 5.302], [3.844, 5.079, 10.729], [12.303, 10.556, 11.991], [1.505, 1.771, 8.403], [12.696, 2.447, 5.09], [8.837, 4.194, 6.389], [10.959, 9.868, 4.134], [8.887, 11.967, 3.983], [3.917, 0.382, 8.837], [7.908, 7.432, 9.956], [7.092, 1.584, 4.531], [1.305, 0.247, 6.146], [3.614, 8.733, 3.168], [1.336, 4.833, 12.227], [7.832, 6.604, 5.868], [1.751, 11.571, 8.188], [5.757, 10.413, 4.203], [9.693, 6.399, 7.92], [10.495, 8.816, 1.537], [9.721, 12.581, 10.377], [7.591, 7.759, 0.288], [11.824, 0.765, 7.829], [10.541, 8.89, 7.341], [3.234, 11.311, 2.65], [11.559, 11.048, 9.148], [10.34, 11.423, 6.403], [8.083, 10.104, 2.081], [4.671, 2.669, 3.466], [2.513, 8.621, 7.751], [10.08, 6.638, 12.729], [11.836, 1.86, 2.388], [0.618, 9.419, 9.52]], "Zr": [[2.125, 1.038, 3.712], [11.728, 3.816, 7.447], [8.31, 9.309, 5.358], [6.528, 5.28, 11.574], [10.496, 4.182, 3.746], [0.828, 12.269, 1.208], [8.572, 10.176, 8.747], [8.954, 1.63, 2.216], [12.212, 2.655, 10.322], [5.461, 9.921, 1.175], [5.138, 7.805, 5.545], [6.317, 2.419, 1.099], [3.418, 1.169, 1.08], [9.322, 5.045, 10.43], [2.493, 9.932, 0.03], [9.308, 2.488, 8.796], [2.772, 2.366, 11.061], [2.102, 7.271, 10.474], [9.32, 10.05, 11.949], [5.809, 12.7, 2.751], [5.496, 10.244, 7.775], [11.598, 0.767, 12.281], [6.441, 9.748, 10.941], [8.351, 4.697, 1.147], [0.186, 10.155, 6.454], [3.505, 10.026, 9.996], [7.479, 12.496, 12.717], [3.24, 10.567, 5.693], [3.972, 4.221, 0.745], [9.0, 2.37, 11.938], [3.088, 5.965, 6.9], [4.668, 7.473, 12.193], [10.867, 7.049, 5.189], [6.928, 5.101, 8.422], [0.044, 7.727, 12.591], [4.62, 12.291, 11.695], [6.041, 2.347, 10.836], [6.802, 12.561, 9.505], [0.568, 9.402, 2.318], [5.632, 6.437, 2.288], [8.811, 7.05, 2.944], [5.466, 4.473, 5.784], [12.098, 5.611, 10.358], [4.334, 3.336, 8.556], [10.419, 11.723, 1.434], [11.885, 12.5, 4.137], [1.555, 4.593, 8.904], [7.408, 4.233, 3.724], [1.233, 3.708, 2.343], [3.212, 5.401, 3.948], [11.403, 4.002, 0.398], [12.111, 6.365, 2.459], [1.298, 12.497, 10.675], [7.245, 12.079, 6.279], [2.418, 6.758, 1.452], [4.484, 0.633, 5.803], [9.75, 1.634, 5.629], [4.967, 7.359, 8.974], [10.769, 8.185, 10.22], [1.246, 7.81, 4.873], [2.679, 3.106, 6.0], [12.752, 7.042, 7.71], [6.765, 2.146, 7.269]]}}, "run_times": ["tight r²SCAN relaxation in our DFT code, 5 runs (100 atoms): 105 to 167 s each on 16 vCPUs (AMD EPYC, Intel Xeon).", "r²SCAN relaxations in our DFT code at a strain of each sign, 22 runs (100 atoms): 109 to 389 s each on 16 vCPUs (AMD EPYC, Intel Xeon)."]}